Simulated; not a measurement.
{"formula": "Ca5Ge3O11", "space_group": "P-1", "property": "point defect", "of": {"defect": "interstitial Ge"}, "method": {"name": "HSE06 supercell at one k-point, with the atoms held where r²SCAN left them after a search in PBEsol, and corrected for its size", "program": "VASP 6.6.1, with our DFT code for the band gap and the permittivities, and pydefect 0.10.1 for the correction", "known_error": "This sort of defect wasn't checked systematically, but donors' levels deeper than 0.1 eV were 0.3 eV from measured ones on average, and anion vacancies' 0.5 eV."}, "notes": ["Charges from +4 to 0 were calculated, in a supercell of 114 atoms whose images lie 10.9 Å apart. There, at one mean-value k-point, away from Γ, VASP relaxed 19 defect structures with PBEsol, and then, with r²SCAN, the best at each charge that the defect held. A relaxation stops, often at its first step in the second functional, once it is predicted to gain under 4 meV more in the first or 8 meV in the second, and that gain is counted. One that runs out of steps may have up to 50 meV left. The size correction (after Kumagai and Oba) uses a static permittivity of 8.8 to 12.8 by axis.", "Only its likeliest places were calculated, so a lower one may have been missed. Only the nearest neighbours are listed, so longer bonds may be left out.", "The remaining notes are on the crystal's structure and ground state.", "The gap in r²SCAN is typically 20 to 30% too narrow, by our tests."], "caution": "Some of these results are doubtful; see the notes after them.", "structure": {"cell": {"a": 6.96, "b": 6.981, "c": 11.019, "alpha": 85.45, "beta": 84.47, "gamma": 77.53}, "sites": [["Ca", "2i", 0.0032, 0.0325, 0.2431], ["Ca", "2i", 0.0747, 0.4506, 0.7536], ["Ca", "2i", 0.2887, 0.7009, 0.0044], ["Ca", "2i", 0.318, 0.6743, 0.4931], ["Ca", "2i", 0.4596, 0.0947, 0.7681], ["Ge", "2i", 0.1939, 0.1828, 0.4636], ["Ge", "2i", 0.2059, 0.2142, 0.0159], ["Ge", "2i", 0.4542, 0.4263, 0.2675], ["O", "2i", 0.0107, 0.6859, 0.8946], ["O", "2i", 0.0251, 0.7118, 0.6051], ["O", "2i", 0.1319, 0.1533, 0.8766], ["O", "2i", 0.1645, 0.1579, 0.621], ["O", "2i", 0.248, 0.5779, 0.2117], ["O", "2i", 0.2834, 0.9664, 0.3873], ["O", "2i", 0.2924, 0.9941, 0.1025], ["O", "2i", 0.3658, 0.3414, 0.4237], ["O", "2i", 0.3742, 0.3612, 0.9633], ["O", "2i", 0.3991, 0.7788, 0.7956], ["O", "2i", 0.4085, 0.4274, 0.6696]], "relaxed_in": "r²SCAN", "starting_structure": "a measured one from the Crystallography Open Database"}, "values": {"host_band_gap_eV": 5.19, "stable_charges": [4, 2, 0], "further_charges_may_be_stable": true, "transition_levels": [{"charges": "+4/+2", "above_valence_band_eV": 1.74, "below_conduction_band_eV": 3.45}, {"charges": "+2/0", "above_valence_band_eV": 3.27, "below_conduction_band_eV": 1.92}]}, "ground_state": {"method": "r²SCAN", "program": "our DFT code", "energy_above_hull_meV_per_atom": 10, "magnetic_order": "none"}, "notes_on_the_results": {"notes": ["VASP then ran HSE06 on five of the defect's structures and on the perfect cell, with the atoms held. Those are the states that were stable in r²SCAN or might become so, and the hybrid hasn't tested any other charge. The valence-band top is the perfect cell's highest level, moved by r²SCAN's step from its k-point to the true top, and the gap of 5.2 eV is HSE06's by our DFT code.", "As the Fermi level rises through the gap, the defect's charge goes from +4 to +2, then 0. (+4/+2) lies 1.74 eV above the valence-band top and 3.45 eV below the conduction-band bottom. It takes more than one electron at once (negative U), and there the charge +3 lies 0.42 eV higher. (+2/0) lies 3.27 eV above the valence-band top and 1.92 eV below the conduction-band bottom. It takes more than one electron at once (negative U), and there the charge +1 lies 0.70 eV higher. No negative state was found to be stable in the gap.", "Counting from the valence-band top, the study from r²SCAN's energies, in the same gap, has (+4/+2) at 1.71 eV; (+2/0) at 3.14 eV.", "At a charge of +2, it has 3 O at 1.94 to 2.00 Å, and one Ca atom has moved 1.0 Å away from it. At a charge of 0, it has 2 O at 1.80 to 2.08 Å, and one Ge atom has moved 1.2 Å away from it. At a charge of +4, it has 5 O at 1.80 to 1.93 Å, and 2 O atoms have moved 0.8 to 1.0 Å towards it.", "No run was made at a negative charge, since the search stops where PBEsol shows no level of the defect's own for more electrons, so such a state isn't ruled out.", "HSE06 often makes so wide a gap too narrow, by a few tenths of an eV or, in the widest, by over 2 eV, so levels may lie further from one edge or both than is given, and one just inside the true gap may be missed."]}, "run_times": {"this_property": ["Our DFT code, r²SCAN single point (38 atoms, 18 k-points): 9 s on 16 vCPUs (AMD EPYC).", "Our DFT code, HSE06 single point with band energies (38 atoms, 12 k-points, bands at 2 k-points): 4.3 min on 16 vCPUs (AMD EPYC).", "Our DFT code, r²SCAN single point with band energies (38 atoms, 48 k-points, bands at 4 k-points): 20 s on 16 vCPUs (AMD EPYC).", "Our DFT code, r²SCAN DFPT Γ-point phonons, permittivity and Born charges with their ground state (38 atoms, 18 k-points, further k-points of its own for the field's response): 2.5 min on 16 vCPUs (AMD EPYC).", "pydefect, finite-size charge corrections, 22 runs: 2 to 4 s each on 4 vCPUs, summing to 63 s.", "Its runs, timed or not, include those on the perfect crystal, and the semilocal search for the defect's structures."]}}